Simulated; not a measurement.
{"series": "Core levels after adsorption of the compounds MI4 on bare Cu(111)", "what_changes": "the central atom M", "about": "These values are gathered from the members' own records, and the series may have further members that aren't given here. A pair of members is compared in the methods that have both. The methods disagree on it if two put it in opposite orders, each by more than any stated margin, and it's otherwise too close to tell if one is within that margin. Signs are counted likewise. A percentage is null where the mean size is within the margin. Agreement between methods doesn't show that they're right.", "quantities": [{"quantity": "shift of the named atom's line from the free molecule's, in eV", "methods_and_checks": ["Plane-wave PAW DFT in VASP 6.6.1, as the difference of total energies with and without a core hole, corrected on a surface for the hole's periodic images. Each functional takes the same structure, which r²SCAN+rVV10 in our DFT code relaxed, mostly from a learned potential's proposal. Each element's binding energies are tied to one measured line, so the functionals' agreement on their size shows little, and it's their changes between members that test them. The runs have a frozen core, and on our test molecules r²SCAN's 2p shifts of Al, Si, P and S were on average 6 to 7% larger than all-electron PySCF's, by up to 0.6 eV, and some metals' were off by as large a share or more. A small shift whose initial- and final-state parts nearly cancel can be off by a larger one. A member with unlike atoms of an element gives the sort that its note names. Unless the quantity names an element, that atom can be of another element from one member to the next, as the one that binds comes first. Outside metals each face has its own zero, its vacuum level, so a change of binding energy between faces includes that of their potentials, and spectra wouldn't show it as it stands. Members can differ in their site and coverage, and their own records have the known errors."], "members": [{"member": "ZrI4", "note": "3d5/2 of Zr in ZrI4, bonded to 4 I, and to 3 Cu of the surface; counted from free ZrI4's Zr bonded to 4 I; its sort is unchecked against measurements", "r²SCAN": -2.98, "RPBE": -3.0, "PBEsol": -2.74}, {"member": "HfI4", "note": "4f7/2 of Hf in HfI4, bonded to 4 I, and to 4 Cu of the surface; counted from free HfI4's Hf bonded to 4 I; its sort is unchecked against measurements", "r²SCAN": -2.61, "RPBE": -2.63, "PBEsol": -2.39}], "agreement": {"margin": 0.1, "all methods": {"on_each_member's_sign": {"agree": 2, "disagree": 0}, "on_each_pair's_order": {"agree": 1, "disagree": 0}}, "RPBE against r²SCAN": {"on_each_member's_sign": {"agree": 2, "disagree": 0}, "on_each_pair's_order": {"agree": 1, "disagree": 0}, "mean_difference": -0.02, "mean_absolute_difference_as_percent_of_the_mean_size": 0.7, "mean_absolute_difference_in_changes_between_members_as_percent_of_their_mean_size": 0.0}, "PBEsol against r²SCAN": {"on_each_member's_sign": {"agree": 2, "disagree": 0}, "on_each_pair's_order": {"agree": 1, "disagree": 0}, "mean_difference": 0.23, "mean_absolute_difference_as_percent_of_the_mean_size": 8.2, "mean_absolute_difference_in_changes_between_members_as_percent_of_their_mean_size": 5.4}}}, {"quantity": "I 3d5/2 binding energy from the Fermi level, in eV", "methods_and_checks": ["Plane-wave PAW DFT in VASP 6.6.1, as the difference of total energies with and without a core hole, corrected on a surface for the hole's periodic images. Each functional takes the same structure, which r²SCAN+rVV10 in our DFT code relaxed, mostly from a learned potential's proposal. Each element's binding energies are tied to one measured line, so the functionals' agreement on their size shows little, and it's their changes between members that test them. The runs have a frozen core, and on our test molecules r²SCAN's 2p shifts of Al, Si, P and S were on average 6 to 7% larger than all-electron PySCF's, by up to 0.6 eV, and some metals' were off by as large a share or more. A small shift whose initial- and final-state parts nearly cancel can be off by a larger one. A member with unlike atoms of an element gives the sort that its note names. Unless the quantity names an element, that atom can be of another element from one member to the next, as the one that binds comes first. Outside metals each face has its own zero, its vacuum level, so a change of binding energy between faces includes that of their potentials, and spectra wouldn't show it as it stands. Members can differ in their site and coverage, and their own records have the known errors."], "members": [{"member": "ZrI4", "note": "3d5/2 of I in ZrI4, bonded to Zr, and to 3 Cu of the surface; its sort is unchecked against measurements", "r²SCAN": 619.81, "RPBE": 619.85, "PBEsol": 619.83}, {"member": "HfI4", "note": "3d5/2 of I in HfI4, bonded to Hf, and to 3 Cu of the surface; its sort is unchecked against measurements", "r²SCAN": 619.85, "RPBE": 619.9, "PBEsol": 619.87}], "agreement": {"margin": 0.1, "all methods": {"on_each_member's_sign": {"agree": 2, "disagree": 0}, "on_each_pair's_order": {"agree": 0, "disagree": 0, "too_close_to_tell": 1}}, "RPBE against r²SCAN": {"on_each_member's_sign": {"agree": 2, "disagree": 0}, "on_each_pair's_order": {"agree": 0, "disagree": 0, "too_close_to_tell": 1}, "mean_difference": 0.045, "mean_absolute_difference_as_percent_of_the_mean_size": 0.0, "mean_absolute_difference_in_changes_between_members_as_percent_of_their_mean_size": null}, "PBEsol against r²SCAN": {"on_each_member's_sign": {"agree": 2, "disagree": 0}, "on_each_pair's_order": {"agree": 0, "disagree": 0, "too_close_to_tell": 1}, "mean_difference": 0.02, "mean_absolute_difference_as_percent_of_the_mean_size": 0.0, "mean_absolute_difference_in_changes_between_members_as_percent_of_their_mean_size": null}}}, {"quantity": "shift from the substrate's own line, of a surface atom that the species has changed, in eV", "methods_and_checks": ["Plane-wave PAW DFT in VASP 6.6.1, as the difference of total energies with and without a core hole, corrected on a surface for the hole's periodic images. Each functional takes the same structure, which r²SCAN+rVV10 in our DFT code relaxed, mostly from a learned potential's proposal. Each element's binding energies are tied to one measured line, so the functionals' agreement on their size shows little, and it's their changes between members that test them. The runs have a frozen core, and on our test molecules r²SCAN's 2p shifts of Al, Si, P and S were on average 6 to 7% larger than all-electron PySCF's, by up to 0.6 eV, and some metals' were off by as large a share or more. A small shift whose initial- and final-state parts nearly cancel can be off by a larger one. A member with unlike atoms of an element gives the sort that its note names. Unless the quantity names an element, that atom can be of another element from one member to the next, as the one that binds comes first. Outside metals each face has its own zero, its vacuum level, so a change of binding energy between faces includes that of their potentials, and spectra wouldn't show it as it stands. Members can differ in their site and coverage, and their own records have the known errors."], "members": [{"member": "ZrI4", "note": "2p3/2 of surface Cu bonded to 9 Cu, and to Zr of the species; its sort is unchecked against measurements", "r²SCAN": 0.52, "RPBE": 0.5, "PBEsol": 0.5}, {"member": "HfI4", "note": "2p3/2 of surface Cu bonded to 9 Cu, and to Hf of the species; its sort is unchecked against measurements", "r²SCAN": 0.58, "RPBE": 0.56, "PBEsol": 0.55}], "agreement": {"margin": 0.1, "all methods": {"on_each_member's_sign": {"agree": 2, "disagree": 0}, "on_each_pair's_order": {"agree": 0, "disagree": 0, "too_close_to_tell": 1}}, "RPBE against r²SCAN": {"on_each_member's_sign": {"agree": 2, "disagree": 0}, "on_each_pair's_order": {"agree": 0, "disagree": 0, "too_close_to_tell": 1}, "mean_difference": -0.02, "mean_absolute_difference_as_percent_of_the_mean_size": 3.6, "mean_absolute_difference_in_changes_between_members_as_percent_of_their_mean_size": null}, "PBEsol against r²SCAN": {"on_each_member's_sign": {"agree": 2, "disagree": 0}, "on_each_pair's_order": {"agree": 0, "disagree": 0, "too_close_to_tell": 1}, "mean_difference": -0.025, "mean_absolute_difference_as_percent_of_the_mean_size": 4.5, "mean_absolute_difference_in_changes_between_members_as_percent_of_their_mean_size": null}}}]}